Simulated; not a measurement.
{"formula": "CsPdCr2O8", "space_group": "P-3", "property": "orbital make-up of the electronic states", "method": {"name": "r²SCAN, with Löwdin's projections of the states", "program": "our DFT code", "known_error": "In our tests on 61 crystals, our DFT code and VASP agreed within 0.05 eV on a centre and 1 point on a share nine times in ten, but another choice of orbitals often changes a share by 10 to 60% of itself, and typically moves a centre by 0.1 eV, or by 0.3 for an early metal's d and 0.7 for a metal's p."}, "notes": ["Our DFT code projects the states on free atoms' orbitals, made orthogonal by Löwdin's method, and our own script averages over energy, so counts and shares are approximate.", "A shell's centre is the mean energy of the middle 80% of its filled states, over all its element's atoms, and its marks are the means around their 10% and 90% points. Its count includes its share of the bonds, so a formally empty shell has one too.", "What a shell has below the lowest energy that is counted, as in the 2s bands of N, O and F, is left out, so its count can be short.", "Energies are from the valence-band top, and states are counted down to −12 eV, or −17 for Cs 5p. A shell may have gaps between its marks, so its centre is a mean and needn't be a level. Weight in a distant band can pull a mark far out, and the centre too.", "The shares of the highest filled and the lowest empty state are means over any states that are degenerate with them. Those within 0.3 eV can differ, since a flatter band nearby can outweigh that state.", "The rest of the states lies in shells that aren't named, such as most elements' outer s, or in no orbital, as between the atoms. Most metals' empty p shells aren't projected on, so their neighbours' counts and shares take in part of that weight.", "The empty d shell of Cs isn't projected on, so the other atoms' shares take in part of that weight.", "These states are calculated without spin–orbit coupling, which would split Cs 5p.", "The remaining notes are on the crystal's structure and ground state.", "r²SCAN can choose the wrong magnetic order, or give one to a crystal that really has none."], "caution": "The crystal's structure or ground state is in some doubt; see the notes after the results.", "structure": {"cell": {"a": 5.157, "c": 8.524}, "sites": [["Cs", "1a", 0, 0, 0], ["Pd", "1b", 0, 0, 0.5], ["Cr", "2d", "1/3", "2/3", 0.2983], ["O", "2d", "1/3", "2/3", 0.11], ["O", "6g", 0.0498, 0.3401, 0.3571]], "relaxed_in": "r²SCAN", "starting_structure": "a calculated one from the Alexandria database"}, "values": {"filled_shells": {"Cs 5p": {"electrons_per_atom": 5.9, "centre_eV": -6.6, "lower_mark_eV": -6.8, "upper_mark_eV": -5.2}, "Pd 4d": {"electrons_per_atom": 7.9, "centre_eV": -3.62, "lower_mark_eV": -6.5, "upper_mark_eV": -1.0}, "Cr 3d": {"electrons_per_atom": 3.9, "centre_eV": -4.65, "lower_mark_eV": -6.2, "upper_mark_eV": -2.9}, "O 2p": {"electrons_per_atom": 4.7, "centre_eV": -3.38, "lower_mark_eV": -5.9, "upper_mark_eV": -1.4}}, "shares_within_0.3_eV_of_the_valence_band_top_percent": {"O 2p": 45, "Pd 4d": 36, "Cr 3d": 12, "the rest": 7}, "shares_within_0.3_eV_of_the_conduction_band_bottom_percent": {"Pd 4d": 34, "O 2p": 33, "Cr 3d": 24, "the rest": 9}, "shares_of_the_highest_filled_state_percent": {"O 2p": 47, "Pd 4d": 36, "Cr 3d": 10, "the rest": 7}, "shares_of_the_lowest_empty_state_percent": {"Pd 4d": 32, "O 2p": 32, "Cr 3d": 27, "the rest": 10}}, "ground_state": {"method": "r²SCAN", "program": "our DFT code", "energy_above_hull_meV_per_atom": 18, "magnetic_order": "antiferromagnetic"}, "notes_on_the_results": {"notes": ["The highest energy at which Cs 5p holds most of the states is −6.57 eV, with no empty range between that and the next filled states.", "The remaining notes are on the crystal's structure and ground state.", "A distortion to a lower symmetry strains the crystal by up to 2.1% and shifts atoms by up to 0.08 Å, which is averaged out in the structure that is given.", "Without a U, the gap in r²SCAN of a compound with moments on an open d shell can be several times too narrow."]}, "run_times": {"this_property": ["Our DFT code, r²SCAN single point with density of states (24 atoms, 96 k-points, 462-point k-mesh for the density of states, spin-polarised): 2.5 min on 16 vCPUs (Intel Xeon)."]}}